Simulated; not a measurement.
{"formula": "SrRu2AsP", "space_group": "I4mm", "property": "band gap", "method": {"name": "HSE06, without phonons or spin–orbit coupling", "program": "dft", "known_error": "In our tests HSE06 closed several narrow gaps, of up to 0.3 eV, and an optical one of 0.75 eV. A zero can also be false where the real crystal has a lower symmetry."}, "structure": {"cell": {"a": 4.09, "c": 11.423}, "sites": [["Sr", "2a", 0, 0, 0], ["Ru", "4b", 0, 0.5, 0.2428], ["As", "2a", 0, 0, 0.3565], ["P", "2a", 0, 0, 0.6501]], "relaxed_in": "r²SCAN", "starting_structure": "a calculated one from the Open Quantum Materials Database"}, "values": {"band_gap_eV": 0.0}, "ground_state": {"method": "r²SCAN", "program": "dft", "energy_above_hull_meV_per_atom": 0, "band_gap_eV": 0.0, "magnetic_order": "none"}, "run_times": {"this_property": ["HSE06 single point with band energies (5 atoms, 147 k-points, bands at 4 k-points): 19 s on 16 vCPUs (AMD EPYC)."]}}